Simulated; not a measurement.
{"formula": "Li2InIO6", "space_group": "R3", "property": "spin–orbit splittings at the band edges", "method": {"name": "r²SCAN with spin–orbit coupling", "program": "dft", "known_error": "In our tests on 11 semiconductors with no atom heavier than tellurium, r²SCAN's split-off energies were typically 5% under the measured ones (in Carrier and Wei, arXiv:cond-mat/0403409), while its gaps are usually too narrow, and its spin splittings have had only one test against measurement (Sakano et al., arXiv:1205.3005)."}, "notes": ["The bands, and so the gap, were made self-consistent with spin–orbit coupling, with no atom moved.", "Coordinates of k are in the reciprocal axes of the conventional cell.", "The remaining notes are on the crystal's structure and ground state.", "The gap of an oxide of Zn, Cd, In or tetravalent Sn in r²SCAN is often half the real one."], "values": {"r²SCAN_gap_without_the_coupling_eV": 2.41, "r²SCAN_gap_with_the_coupling_eV": 2.42, "valence_top_at": "zone-boundary point k = (0, 0.5, 1)", "conduction_bottom_at": "Γ", "valence_spin_splitting_meV": 0, "valence_spin_splitting_coefficient_α_eV_Å": "under 0.05", "conduction_spin_splitting_meV": 0, "conduction_spin_splitting_coefficient_α_eV_Å": "under 0.05"}, "structure": {"cell": {"a": 5.157, "c": 13.816}, "sites": [["Li", "3a", 0, 0, 0], ["Li", "3a", 0, 0, 0.4884], ["In", "3a", 0, 0, 0.2113], ["I", "3a", 0, 0, 0.7033], ["O", "9b", 0, 0.7103, 0.6197], ["O", "9b", 0.0145, 0.3722, 0.4425]], "relaxed_in": "r²SCAN", "starting_structure": "a calculated one from the Alexandria database"}, "ground_state": {"method": "r²SCAN", "program": "dft", "energy_above_hull_meV_per_atom": 0, "magnetic_order": "none"}, "notes_on_the_results": {"notes": ["Without the coupling, neither edge is a threefold level that lies clear of the other bands, so no split-off energy is given.", "Spins at the valence edge: the band's two branches lie within 1 meV of each other. Near the zone-boundary point k = (0, 0.5, 1) they have no splitting that is linear in k, or one with a coefficient under 0.05 eV Å. The fit gives about 0.012, which is too small to be resolved here.", "Spins at the conduction edge: the band's two branches lie within 1 meV of each other. Near Γ they have no splitting that is linear in k, or one with a coefficient under 0.05 eV Å. The fit gives about 0.008, which is too small to be resolved here."]}, "run_times": {"this_property": ["r²SCAN+SOC single point with band energies (10 atoms, 98 k-points, with a search for the band edges over many further k-points): 17 s on 16 vCPUs (Intel Xeon)."]}}